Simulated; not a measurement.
{"formula": "Sc3CuGe3", "space_group": "C2/m", "property": "electric field gradients and quadrupole couplings", "method": {"name": "r²SCAN", "program": "dft", "known_error": "In our tests on 74 crystals, 83 quadrupole couplings of various elements lay typically 10% from the measured ones, and within 25% four times in five, though small ones can be far off."}, "notes": ["The gradients are for atoms at rest. Vzz is the tensor's principal value of largest size. A coupling is the size of eQVzz/h, for the isotope's tabulated quadrupole moment Q (Stone, IAEA, INDC(NDS)-0833, 2021). A site's number counts its element's sites in the structure's order."], "caution": "Some of these results are doubtful; see the notes after them.", "values": {"sites": {"Sc1": {"Vzz_1e21_V_per_m2": 1.48, "asymmetry": 0.0, "isotope": "45Sc", "quadrupole_coupling_size_MHz": 7.87, "highest_NQR_line_MHz": 1.69}, "Sc2": {"Vzz_1e21_V_per_m2": 0.56, "asymmetry": 0.81, "isotope": "45Sc", "quadrupole_coupling_size_MHz": 2.99, "highest_NQR_line_MHz": 0.596}, "Sc3": {"Vzz_1e21_V_per_m2": -1.19, "asymmetry": 0.92, "isotope": "45Sc", "quadrupole_coupling_size_MHz": 6.33, "highest_NQR_line_MHz": 1.23}, "Cu": {"Vzz_1e21_V_per_m2": 1.49, "asymmetry": 0.16, "Vzz_axis": "along c", "isotope": "63Cu", "quadrupole_coupling_size_MHz": 7.91, "highest_NQR_line_MHz": 3.97}, "Ge1": {"Vzz_1e21_V_per_m2": 9.64, "asymmetry": 0.04, "isotope": "73Ge", "quadrupole_coupling_size_MHz": 45.7, "highest_NQR_line_MHz": 7.61}, "Ge2": {"Vzz_1e21_V_per_m2": -8.96, "asymmetry": 0.2, "isotope": "73Ge", "quadrupole_coupling_size_MHz": 42.5, "highest_NQR_line_MHz": 7.05}, "Ge3": {"Vzz_1e21_V_per_m2": 8.44, "asymmetry": 0.59, "isotope": "73Ge", "quadrupole_coupling_size_MHz": 40.0, "highest_NQR_line_MHz": 6.48}}}, "structure": {"cell": {"a": 10.046, "b": 4.044, "c": 13.106, "beta": 109.95}, "sites": [["Sc", "4i", 0.0289, 0, 0.38], ["Sc", "4i", 0.0995, 0, 0.923], ["Sc", "4i", 0.2391, 0, 0.2241], ["Cu", "4i", 0.2628, 0, 0.6047], ["Ge", "4i", 0.3657, 0, 0.4506], ["Ge", "4i", 0.373, 0, 0.9239], ["Ge", "4i", 0.4751, 0, 0.7672]], "relaxed_in": "r²SCAN", "starting_structure": "a calculated one from the Alexandria database"}, "ground_state": {"method": "r²SCAN", "program": "dft", "energy_above_hull_meV_per_atom": 32, "magnetic_order": "none"}, "notes_on_the_results": {"notes": ["By Löwdin's projections, Cu's d orbitals hold 9.68 electrons, and dxy + dx²−y² − (dxz + dyz)/2 − dz² is −0.03, with z along the axis of Vzz. These counts move charge from anions to cations, so they compare only between sites with like neighbours, and to about 0.03 electron. A positive imbalance makes Vzz more positive, but uneven p orbitals, which aren't counted, often outweigh it.", "At Sc1, Sc2, Sc3, Ge1, Ge2 and Ge3, a coarser mesh of k-points may change the gradient by up to a quarter, or by 0.04 × 10²¹ V/m² where it is small.", "Where the asymmetry is near 1, Vzz's sign and axis say little."]}, "run_times": {"this_property": ["r²SCAN single point with electric field gradients, 2 runs (14 atoms): 29 s (800 k-points) and 33 s (400 k-points) on 16 vCPUs (AMD EPYC).", "r²SCAN single point (14 atoms, 400 k-points): 42 s on 16 vCPUs (AMD EPYC).", "Together these used 28 vCPU-minutes."]}}